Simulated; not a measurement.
{"material": "amorphous La₆₂Al₃₈ oxynitride with 14% N", "family": "amorphous high-κ oxides", "design": {"base": "La", "second": "Al", "second_percent": 38, "third": null, "third_percent": 0, "fourth": null, "fourth_percent": 0, "nitrogen": 14}, "nominal_atomic_percent": {"Al": 15.82, "La": 25.81, "N": 8.17, "O": 50.19}, "method": "One cell of this glass, which learned potentials quenched from the melt and DFT then relaxed. One cell's values scatter about the glass's. Springs kept the hot anions from pairing. So fast a quench leaves more disorder than a real glass has, and the composition may really crystallise or unmix. VASP then calculated the cells in r²SCAN+rVV10 at one k-point, without spin. A cell counts as relaxed if no force is over 0.15 eV/Å. A learned potential proposes how the ions follow a strain or a field, and directions in which it slides are pinned. That can leave one cell's modulus a fifth too high. The moduli are Voigt's averages, an upper bound. Neighbours are counted within 1.32 times the cation's usual distance to its three nearest anions, and their means are over the cations. The mean bond length averages each kind of bond's median. The formation energy is from the elements' crystals and molecules, whose runs had their own cutoff and k-meshes, with no correction. The electrons' responses are plain r²SCAN's. The spectrum is of independent electrons on a finer mesh, with the empty bands raised by HSE06's shift. Tauc's line is fitted where α is 30,000 to 200,000 per cm, and no gap is given where it ends well below the cells' lowest transitions. The index is at 633 nm, from ε∞ in a finite field, with that spectrum's dispersion.", "check_against_measurements": {"summary": "Against measurements on dense films and bulk glasses of oxides and oxynitrides, this method's mean error, and its root-mean-square error in a change, were: density 1% low and 5% (45 cases); Young's modulus 18% low and 21% (29 cases); index 1% high and 3% (34 cases); dielectric constant κ 3% low and 37% (76 cases); Tauc gap 13% low and 23% (31 cases, and 1 with no value). Over amorphous materials of all sorts, they were 1% high and 2% for 50 bond lengths, and 1% high and 13% for 53 coordination numbers. No formation energy or thermal conductivity was compared.", "properties": {"density": {"bar": "met", "least_change_taken_as_resolved": "12%"}, "Young's modulus": {"bar": "missed, with an error in a change of 21% (23% among films), against a bar of 11% and 64% for predicting no change", "least_change_taken_as_resolved": "26%"}, "refractive index": {"bar": "missed, with an error in a change of 4.1% among films, against a bar of 3.5% and 19% for predicting no change", "least_change_taken_as_resolved": "7%"}, "dielectric constant κ": {"bar": "missed, with an error in a change of 37% (45% among films), against a bar of 15% and 90% for predicting no change", "least_change_taken_as_resolved": "57%"}, "Tauc gap": {"bar": "missed, with an error in a change of 23%, against a bar of 9% and 39% for predicting no change", "least_change_taken_as_resolved": "26%"}, "mean bond length": {"bar": "missed, with an error in a change of 2.7% among films, against a bar of 2% and 22% for predicting no change", "least_change_taken_as_resolved": "4%"}, "mean coordination number": {"bar": "missed, with an error in a change of 13% (15% among films), against a bar of 10% and 69% for predicting no change", "least_change_taken_as_resolved": "17%"}}}, "known_limit": "In the comparison with measurements, five of nine films with much La or Zr had a calculated κ of 1.6 to 1.8 times the measured one, though two of LaLuO₃ had a third too little. So a rise in κ that comes from adding either may not be real.", "atoms_in_the_cell": {"Al": 16, "La": 26, "N": 8, "O": 51}, "density_g_per_cm3": 5.321, "youngs_modulus_gpa": 89.995, "mean_coordination": 5.381, "mean_bond_length_angstrom": 2.288, "formation_energy_ev_per_atom": -3.234, "bulk_modulus_gpa": 79.791, "shear_modulus_gpa": 34.297, "failures": [], "structure_from_the_learned_potential": {"cubic_cell_side_angstrom": 11.567, "positions_angstrom": {"Al": [[5.911, 3.652, 5.038], [6.32, 2.304, 1.966], [11.335, 10.207, 7.455], [2.785, 10.72, 3.629], [10.867, 3.732, 9.849], [0.168, 0.038, 2.279], [11.534, 9.378, 4.398], [2.239, 8.83, 9.2], [0.762, 6.538, 4.676], [1.63, 5.684, 10.034], [10.014, 1.375, 7.64], [1.101, 1.953, 0.299], [3.489, 1.949, 6.007], [7.058, 7.023, 8.347], [5.52, 9.746, 8.7], [3.456, 7.951, 3.052]], "La": [[8.672, 1.481, 4.431], [6.214, 1.145, 8.049], [11.484, 11.301, 10.271], [3.478, 10.101, 6.421], [10.739, 7.087, 7.885], [6.398, 5.55, 2.142], [3.455, 5.955, 7.491], [10.828, 3.693, 2.29], [6.197, 10.644, 2.483], [9.268, 6.165, 11.339], [0.098, 4.093, 6.601], [8.216, 9.649, 10.493], [5.832, 7.593, 5.056], [9.052, 5.825, 4.384], [2.429, 2.15, 8.935], [0.653, 0.786, 5.393], [4.142, 11.43, 11.191], [0.839, 8.389, 0.917], [5.313, 4.036, 10.361], [3.238, 1.983, 2.754], [7.954, 4.243, 7.582], [8.46, 1.946, 11.29], [9.121, 8.704, 2.332], [2.571, 5.364, 1.794], [8.283, 9.91, 6.385], [4.743, 7.629, 11.216]], "N": [[11.562, 0.384, 7.941], [2.666, 7.096, 9.413], [11.174, 9.865, 2.673], [4.153, 9.457, 3.815], [0.015, 5.262, 9.15], [3.162, 0.687, 4.74], [2.051, 11.565, 2.178], [1.586, 3.162, 1.545]], "O": [[9.922, 2.916, 8.564], [2.08, 0.815, 10.884], [10.729, 10.258, 5.764], [6.668, 5.238, 5.127], [9.753, 5.385, 6.582], [9.703, 5.997, 2.061], [7.685, 1.274, 2.206], [6.209, 11.016, 9.709], [1.258, 9.283, 7.762], [1.431, 9.53, 10.605], [1.129, 6.03, 0.169], [5.184, 9.645, 0.591], [5.065, 1.119, 1.514], [1.876, 2.566, 6.524], [7.21, 2.903, 9.373], [6.995, 2.612, 5.993], [4.565, 1.931, 9.908], [0.09, 4.963, 4.178], [10.356, 2.167, 6.042], [6.716, 3.447, 0.706], [9.195, 0.129, 10.233], [4.522, 5.372, 0.61], [5.885, 10.276, 7.07], [1.567, 10.04, 4.806], [0.465, 2.542, 10.303], [4.339, 3.464, 5.795], [3.955, 0.949, 7.382], [3.795, 9.761, 9.06], [7.858, 10.439, 4.216], [8.946, 3.619, 3.632], [1.864, 7.191, 3.49], [10.031, 9.362, 8.315], [8.511, 0.526, 7.219], [10.973, 7.712, 4.746], [11.235, 0.958, 0.792], [5.965, 5.603, 8.396], [4.153, 7.878, 6.635], [8.595, 6.441, 9.007], [7.042, 6.765, 0.281], [3.086, 7.863, 1.313], [1.256, 6.191, 6.344], [11.018, 1.239, 3.457], [6.35, 8.329, 9.286], [9.873, 3.821, 11.349], [7.54, 7.647, 6.762], [7.935, 10.103, 1.078], [5.668, 3.227, 3.312], [7.484, 7.386, 3.419], [4.552, 6.553, 3.278], [2.88, 4.396, 9.503], [10.056, 8.382, 0.033]]}}, "structure_relaxed_by_dft": {"cubic_cell_side_angstrom": 11.576, "positions_angstrom": {"Al": [[5.895, 3.652, 5.017], [6.32, 2.283, 1.953], [11.352, 10.213, 7.483], [2.791, 10.714, 3.633], [10.868, 3.755, 9.856], [0.167, 0.055, 2.284], [11.553, 9.375, 4.422], [2.256, 8.843, 9.218], [0.77, 6.537, 4.671], [1.617, 5.693, 10.039], [10.021, 1.382, 7.66], [1.095, 1.964, 0.292], [3.476, 1.939, 5.996], [7.068, 7.03, 8.352], [5.53, 9.76, 8.715], [3.478, 7.949, 3.058]], "La": [[8.684, 1.483, 4.409], [6.216, 1.139, 8.046], [11.473, 11.272, 10.299], [3.493, 10.119, 6.421], [10.711, 7.093, 7.879], [6.418, 5.546, 2.124], [3.436, 5.975, 7.501], [10.838, 3.716, 2.265], [6.181, 10.626, 2.514], [9.317, 6.195, 11.34], [0.094, 4.09, 6.591], [8.175, 9.649, 10.549], [5.856, 7.577, 5.065], [9.063, 5.831, 4.376], [2.404, 2.133, 8.94], [0.638, 0.756, 5.407], [4.125, 11.436, 11.196], [0.864, 8.397, 0.935], [5.299, 4.031, 10.35], [3.225, 1.972, 2.763], [7.949, 4.244, 7.567], [8.463, 1.957, 11.291], [9.159, 8.726, 2.344], [2.582, 5.37, 1.795], [8.289, 9.939, 6.42], [4.766, 7.635, 11.219]], "N": [[11.566, 0.389, 7.976], [2.669, 7.1, 9.434], [11.198, 9.885, 2.697], [4.176, 9.463, 3.827], [11.569, 5.299, 9.168], [3.163, 0.655, 4.747], [2.052, 11.556, 2.182], [1.606, 3.169, 1.554]], "O": [[9.932, 2.932, 8.571], [2.052, 0.808, 10.888], [10.753, 10.256, 5.789], [6.67, 5.233, 5.111], [9.749, 5.38, 6.575], [9.734, 6.03, 2.055], [7.714, 1.286, 2.191], [6.22, 11.034, 9.72], [1.28, 9.316, 7.787], [1.462, 9.531, 10.637], [1.119, 6.041, 0.177], [5.204, 9.642, 0.565], [5.074, 1.081, 1.533], [1.861, 2.546, 6.519], [7.194, 2.909, 9.354], [6.963, 2.61, 5.992], [4.544, 1.929, 9.912], [0.111, 4.958, 4.171], [10.364, 2.16, 6.055], [6.695, 3.422, 0.677], [9.185, 0.112, 10.282], [4.529, 5.376, 0.6], [5.904, 10.291, 7.085], [1.583, 10.017, 4.812], [0.465, 2.581, 10.324], [4.292, 3.459, 5.704], [3.944, 0.952, 7.377], [3.812, 9.764, 9.096], [7.853, 10.502, 4.254], [8.958, 3.647, 3.613], [1.877, 7.187, 3.481], [10.039, 9.366, 8.333], [8.512, 0.538, 7.25], [10.989, 7.706, 4.753], [11.239, 0.973, 0.796], [5.968, 5.615, 8.386], [4.187, 7.891, 6.664], [8.594, 6.439, 9.028], [7.074, 6.776, 0.274], [3.108, 7.867, 1.318], [1.264, 6.191, 6.337], [11.03, 1.26, 3.465], [6.366, 8.341, 9.284], [9.873, 3.849, 11.357], [7.585, 7.658, 6.774], [7.92, 10.087, 1.126], [5.682, 3.222, 3.289], [7.503, 7.424, 3.429], [4.573, 6.549, 3.268], [2.852, 4.4, 9.479], [10.083, 8.438, 0.025]]}}, "run_times": ["melt and quench on the learned potential PET-MAD-S 1.6 (with VASP's single points, to correct its pressure), 6 runs (96 to 103 atoms): 6,187 to 7,664 s each on 4 vCPUs (AMD EPYC).", "r²SCAN+rVV10 relaxation in VASP, 6 runs (96 to 103 atoms): 611 to 2,193 s each on 16 vCPUs (AMD EPYC, Intel Xeon).", "r²SCAN response to a field in VASP, 4 runs (101 to 103 atoms): 2,767 to 4,027 s each on 16 vCPUs (AMD EPYC).", "r²SCAN+rVV10 force constants in VASP, 4 runs (101 to 103 atoms): 968 to 1,202 s each on 16 vCPUs (AMD EPYC).", "r²SCAN+rVV10 elastic constants in VASP, with no result: 1,428 s on 16 vCPUs (AMD EPYC).", "HSE06 levels in VASP, 4 runs (101 to 103 atoms): 322 to 418 s each on 16 vCPUs (AMD EPYC, Intel Xeon).", "r²SCAN optical spectrum in VASP, 4 runs (101 to 103 atoms): 1,152 to 1,292 s each on 16 vCPUs (AMD EPYC).", "r²SCAN+rVV10 elastic constants in VASP, 5 runs (96 to 103 atoms): 1,588 to 3,467 s each on 16 vCPUs (AMD EPYC)."]}